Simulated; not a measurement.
{"formula": "SrRhBi2", "space_group": "Immm", "property": "optical response and colour of a metal", "method": {"name": "r²SCAN+rVV10", "program": "dft", "known_error": "In our tests on 21 metals, its reflectance near 633 nm missed the measured one by 4 percentage points in the median, but by 19 to 28 in copper, TiN and AuAl₂, and in an earlier test by 38 in VN."}, "notes": ["The spectrum is that of independent particles, without local fields or spin–orbit coupling. The free electrons' damping isn't calculated, but taken as 0.1 eV. The transitions between bands are smeared by 0.1 eV, and their lifetimes, which would smooth peaks and dips, are left out.", "A reflectance is a flat surface's at normal incidence, and the colour is that of its mirror reflection in daylight. They and ε are means over polarisations. The film is free-standing and has that mean ε, and the sunlight is AM1.5G. The sphere is far smaller than the wavelength, and a value for a range is a mean over photon energy. The dip is the lowest clear local minimum from 390 to 750 nm, and its place is only rough.", "The lowest plasmon is taken as the first energy at which ε₁ rises through zero with an ε₂ under 2, or under 5 if that zero is sharp. The strongest peak of energy loss can lie far higher. Over 8 eV ε₁ often grazes zero, so the plasmon can be many eV wide, and another zero could have counted. Its energy hasn't been tested against measurement."], "values": {"unscreened_plasma_energy_of_free_electrons_eV": 3.14, "least_unscreened_plasma_energy_over_polarisations_eV": 2.77, "polarisation_of_plasmon_and_onset": "along a", "lowest_plasmon_eV": 12.93, "interband_onset_eV": null, "reflectance_percent": {"450 nm": 40, "550 nm": 49, "633 nm": 46, "650 nm": 47}, "permittivity_at_633_nm": {"ε1": 1.8, "ε2": 15}, "dip_in_reflectance": {"wavelength_nm": 410, "reflectance_percent": 37}, "interband_ε2": {"0.5 eV": 47, "0.75 eV": 32, "1 eV": 27, "1.25 eV": 20, "1.5 eV": 18, "2 eV": 15, "3 eV": 9.3, "5 eV": 8.0}, "colour_CIELAB": {"L*": 74, "a*": -3, "b*": 8, "C*": 8}, "sunlight_absorbed_by_an_opaque_piece_percent": 48, "daylight_through_a_10_nm_film_percent": 31, "width_of_hyperbolic_range_eV": 0.0, "absorption_of_a_small_sphere_in_water_um2_per_um3": {"400 to 700 nm": 19, "700 to 1350 nm": 7.4}, "mean_interband_ε2_from_800_to_2500_nm": 27}, "structure": {"cell": {"a": 4.864, "b": 9.802, "c": 18.176}, "sites": [["Sr", "4g", 0, 0.2405, 0], ["Sr", "4i", 0, 0, 0.2062], ["Rh", "8l", 0, 0.2483, 0.3482], ["Bi", "4i", 0, 0, 0.4165], ["Bi", "4j", 0.5, 0, 0.0834], ["Bi", "8l", 0, 0.3363, 0.1991]], "relaxed_in": "r²SCAN+rVV10", "starting_structure": "a calculated one from the Alexandria database"}, "ground_state": {"method": "r²SCAN+rVV10", "program": "dft", "energy_above_hull_meV_per_atom": 36, "magnetic_order": "none"}, "notes_on_the_results": {"notes": ["The free electrons' plasma energy is 3.14 eV (3.7 along a, 2.9 along b and 2.8 along c). The plasmon is given for light polarised along a, where the crystal conducts best. That polarisation's ε₁ first rises through zero at 1.42 eV, but with an ε₂ of 11 that is too damped to count as a plasmon. The lowest zero that is sharp, or has little loss, is the plasmon at 12.93 eV.", "For light polarised along a, the ε₂ of the transitions between bands is already over 1 at 0.3 eV, the lowest energy that is looked at, so no onset is given. A clear window, in which it stays under 1 just above the plasmon, is looked for only where the plasmon lies under 5 eV.", "At 633 nm, by axis, ε is 4.9 + 12i along a, 0.30 + 15i along b and 0.03 + 17i along c. Depending on the polarisation, it reflects 40% along a, 48% along b and 51% along c, a contrast of 11 points.", "The absorption of a small sphere of it in water has no strong, clear peak between 0.5 and 5 eV, but rises to 64 μm² per μm³ by 5 eV. The sphere's plasmon needs ε₁ near −3.5 and a small ε₂.", "From 1.97 eV to 2.75 eV, ε₁ is negative for one polarisation and positive for another, and that is the widest of several such stretches. But to count as hyperbolic it has to be larger in size than ε₂ in both, and no such range is 0.05 eV wide. Within that stretch it comes nearest at 2.56 eV, where ε is 1.6 + 11i along a, −0.81 + 11i along b and −1.7 + 12i along c."]}, "run_times": {"this_property": ["r²SCAN+rVV10 single point with independent-particle optics (16 atoms, 135 k-points, 275 bands, k·p interpolation between the k-points): 5.3 min on 4 vCPUs (Intel Xeon Platinum 8488C)."]}}